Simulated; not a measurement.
{"formula": "Na2Cu2Si4O11·2H2O", "space_group": "P-1", "property": "magnetic ground state among collinear orders", "method": {"name": "r²SCAN+U (U = 3 eV on Cu)", "program": "dft", "known_error": "It can choose the wrong order, or give one to a crystal that really has none, and on three antiferromagnets of divalent Cu in our tests, r²SCAN with a U made the strongest coupling 1.3 to 1.9 times the measured one. Its competing phases and elements may have used one too. Put on one zero, their energies agreed within 0.13 meV per atom in nine of ten, but about one magnetic run in fifty ended in another state."}, "notes": ["The moments are spins alone, and a site's is that within a sphere whose radius is about 0.4 of its atom's shortest bond.", "A label such as O2 counts that element's sites, in the structure's order.", "In our tests on ten oxides and oxychlorides of divalent Cu, the gap in r²SCAN with a U missed measured ones by 0.4 eV on average, and was from 1.0 too narrow to 0.4 too wide."], "caution": "Some of these results are doubtful; see the notes after them.", "values": {"magnetic_order": "antiferromagnetic", "kind_of_order_is_decided_in_this_method": true, "net_moment_μB_per_formula_unit": 0.0, "site_moments_μB": {"Cu": [0.74, -0.74], "O2": [0.05, -0.05], "O4": [0.05, -0.05]}, "list_of_orders": [{"order": "the ground state's order (spins opposed in all of the Cu–Cu pairs at 3.00 Å, all at 3.13 Å, all at 5.34 Å and all at 7.92 Å)", "energy_meV_per_magnetic_atom": -6.0}, {"order": "spins opposed in all of the Cu–Cu pairs at 3.00 Å, all at 3.13 Å, all at 5.34 Å and none at 7.92 Å", "energy_meV_per_magnetic_atom": -6.0}, {"order": "spins opposed in all of the Cu–Cu pairs at 3.00 Å, all at 3.13 Å, none at 5.34 Å and none at 7.92 Å", "energy_meV_per_magnetic_atom": -6.0}, {"order": "spins opposed in all of the Cu–Cu pairs at 3.00 Å, all at 3.13 Å, none at 5.34 Å and all at 7.92 Å", "energy_meV_per_magnetic_atom": -6.0}, {"order": "parallel spins", "energy_meV_per_magnetic_atom": 0}]}, "structure": {"cell": {"a": 5.219, "b": 6.398, "c": 8.512, "alpha": 100.83, "beta": 94.42, "gamma": 102.6}, "sites": [["Na", "2i", 0.1423, 0.6386, 0.2993], ["Cu", "2i", 0.2945, 0.1118, 0.5677], ["H", "2i", 0.347, 0.7583, 0.0065], ["H", "2i", 0.4107, 0.2863, 0.9049], ["Si", "2i", 0.0367, 0.1216, 0.188], ["Si", "2i", 0.3832, 0.6608, 0.6692], ["O", "1a", 0, 0, 0], ["O", "2i", 0.0019, 0.0415, 0.6911], ["O", "2i", 0.1804, 0.726, 0.8025], ["O", "2i", 0.2635, 0.4099, 0.5891], ["O", "2i", 0.3262, 0.2952, 0.2247], ["O", "2i", 0.3913, 0.8264, 0.5455], ["O", "2i", 0.4211, 0.7469, 0.1124]], "relaxed_in": "r²SCAN+U (U = 3 eV on Cu)", "starting_structure": "a measured one from the Crystallography Open Database"}, "measured": ["Measurements find no magnetic order, at a low temperature, by magnetic susceptibility and specific heat (with a singlet ground state; Moreira Dos Santos et al., Physical Review B, 2005)."], "ground_state": {"method": "r²SCAN+U", "program": "dft", "energy_above_hull_meV_per_atom": 9}, "notes_on_the_results": {"notes": ["By their coarse meshes of k-points, the list's energies can be several meV off.", "Spins are opposed in all of the Cu–Cu pairs at 3.01 Å and in all at 3.12 Å. The spins form alternating (100) layers, 2.1 to 3.0 Å apart.", "This is the lowest state found from 17 collinear starts. The list's distances and energies, per Cu, are from rougher runs with fewer k-points, on the structure relaxed from parallel spins. With the two compared states relaxed and with the full k-points, this state lies 6.6 meV per Cu below parallel spins. The list leaves out further states, from −5.9 up.", "The electrons with a U may settle in several states, and this is the lowest that a search found in this cell."]}}